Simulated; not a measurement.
{"property": "core-level binding energies and their shifts (XPS)", "surface": "bare NiAl(110)", "species": "TaF5 (tantalum pentafluoride), adsorbed whole. Its Ta is bonded to 1 Ni of the surface; 2 of its F are each bonded to 1 Al of the surface.", "structure_from": "r²SCAN+rVV10 in our DFT code relaxed it, after a search with a learned potential. It's the lowest structure found in which the adsorbate stays whole, and its reactions, which may lead lower, weren't searched for. In that functional it lies at -1.70 eV from the clean slab and the free adsorbate.", "series": ["Core levels after adsorption of compounds of Ta on bare NiAl(110), changing the ligands", "Core levels after adsorption of TaF5 on bare silicides and aluminides, changing the compound"], "slab": "The slab was cut from the bulk crystal, with 4 atomic layers. The lowest 2 are held at the bulk's places. Here its cell has 32 Ni, 32 Al, Ta and 5 F in all, on 0.92 nm², which makes 1.08 of the added species per nm².", "definition": "A binding energy is the energy that takes one electron out of that atom's core shell, with the other electrons relaxed and the nuclei held, as in the main line of an X-ray photoelectron spectrum (XPS). It counts from the Fermi level. For a shift from a gas, the clean face's work function is added. A shift is this line less the other, so that a positive one is a higher binding energy. Its initial-state part is the change in the depth of the shell's Kohn–Sham level without a hole, and its final-state part is the rest, which is negative where the hole is better screened. Satellites, multiplets and vibrations are left out.", "method": "Plane-wave PAW DFT in VASP 6.6.1, in r²SCAN, RPBE and PBEsol, all on that one structure, with a cutoff of 450 eV, real-space projectors, Gaussian smearing of 0.15 eV, a Γ-centred 3×3 mesh, and the Coulomb kernel cut off across the vacuum. The PAW files are Ni, Al_GW, Ta_pv and F. Each energy is the difference of two self-consistent total energies, with and without the hole (ΔSCF). The hole is spherical and has no spin, and the rest of the core is frozen. The runs have no spin. The electron goes to the Fermi level. Our own classical correction, for a charge and its mirror image with the calculated dipole, takes out the repulsion of the hole's periodic images. Charges are Bader's, from critic2, and count the hole's own. They're only a rough guide to a shift, since a hole makes its atom's basin swell, and the border between two atoms of one element moves easily. So a species' gain of Bader electrons overstates what the hole draws from the slab, most of all where its atom is bonded to the surface. A bond here is a distance within about 0.4 Å of the sum of two covalent radii.", "scale": "The calculation gives only differences, so each functional is made to match one measured line of each element, which no shift depends on: Ta 4f7/2 at 21.6 eV from the Fermi level in tantalum (as given by the X-Ray Data Booklet); F 1s at 694.31 eV in HF gas (as given by Beach, 1985); Ni 2p3/2 at 852.8 eV from the Fermi level in NiAl (as given by Hsu et al., 1988); Al 2p3/2 at 72.7 eV from the Fermi level in aluminium (as given by Preobrajenski et al., 2021).", "known_errors": "Our lab check was on faces of metals, clean and with atoms or small molecules. r²SCAN missed 19 measured shifts of the substrate's own top atoms by 0.07 eV on average, or 20% of their mean size (RPBE by 0.06 eV and PBEsol by 0.06 eV), and by 0.1 at most, and had the right sign in 15 of the 15 of 0.2 eV or more. It missed 34 binding energies by 0.20 eV on average, or 0.05% (RPBE by 0.26 eV and PBEsol by 0.27 eV), and by 0.7 at most. In a change of those from one species or surface to another it missed by 0.29 eV, or 23% of the changes' mean size. That met our own marks. It had no case like this one, with such a species on this sort of substrate, so these values' errors may be larger. A transition metal's own line in a compound is less sure: r²SCAN missed 6 measured shifts of Ti, Cr, Fe and Co between gases by 0.45 eV on average, or 18% (HSE06 by 0.30 eV). The scale of Ta and Al is set in a metallic crystal, and carries over to other materials less well. On such scales r²SCAN's binding energies of gases were off from measurements by -0.1 to +0.1 eV for Sn, -1.2 to -0.3 eV for Ti, -1.1 to -0.3 eV for Cr, +0.3 to +0.4 eV for Fe and +0.2 to +0.9 eV for Co (at most 0.3%), and no other element was tested. A distance between such a line and another element's has that error too, and shifts between like compounds should be surer. On the molecules by which we chose the PAW files, r²SCAN's shifts differed on average from those of all-electron PySCF, whose whole core relaxes, by 0.19 eV for Ta (6%; 3 molecules; 0.07 eV in the final-state part alone), 0.03 eV for F (3%; 8 molecules; 0.01 eV in the final-state part alone), 0.08 eV for Ni (8%; 3 molecules; 0.23 eV in the final-state part alone) and 0.15 eV for Al (6%; 6 molecules; 0.09 eV in the final-state part alone). In tests on Al, Cu or Ru, a line moved by 0.02 eV on average and 0.07 at most with the holes twice as far apart, at the same coverage (6 holes, in PBEsol); by 0.01 eV on average and 0.02 at most with a finer k-mesh (6 holes, in PBEsol); by 0.04 eV on average and 0.14 at most with a cutoff of 600 eV and exact projectors (6 holes, in r²SCAN). At the top of a tall species the holes' distance moved one by 0.11 eV. No thicker slab of a metal was tested. No shift of a surface species from a free molecule was checked against measurements, and such a one also has the error of the face's vacuum level. The lines are for this coverage, and include the field of the species in the other cells. In three PBEsol tests outside metals, a quarter of the coverage moved a line by 0.14 to 0.37 eV, or 14 to 27% of the species' change to the vacuum level. A line also depends on its structure: bonds 0.02 Å shorter moved one molecule's Hf 4f by 0.22 eV.", "substrate": {"about": "Its own lines are of a hole in a supercell of 128 atoms of the bulk crystal, at the slab's calculated lattice. The scales' crystals have lattices of their own, so even a pure metal's line can differ a little from the one that sets its scale.", "binding_energy_eV": {"Ni 2p3/2": {"r²SCAN": 852.87, "RPBE": 852.87, "PBEsol": 852.87}, "Al 2p3/2": {"r²SCAN": 72.42, "RPBE": 72.48, "PBEsol": 72.46}}, "clean_face's_work_function_eV": {"r²SCAN": 4.83, "RPBE": 4.62, "PBEsol": 4.81}, "work_function_with_the_species_in_r²SCAN_eV": 5.49}, "lines": [{"line": "Ta 4f7/2", "atom": "Ta1", "which_is": "Ta in TaF5, bonded to 5 F, and to Ni of the surface", "atoms_like_it_with_itself": 1, "bond_lengths_ang": {"F": [1.86, 1.86, 1.86, 2.15, 2.15], "surface Ni": [2.48]}, "height_over_the_clean_face's_outermost_heavy_atom_ang": 2.3, "binding_energy_eV": {"r²SCAN": 25.83, "RPBE": 25.54, "PBEsol": 25.45}, "shifts": [{"from": "free TaF5's Ta bonded to 5 F", "eV": {"r²SCAN": -5.32, "RPBE": -5.18, "PBEsol": -5.07}, "initial-state_part_in_r²SCAN_eV": -1.05, "final-state_part_in_r²SCAN_eV": -4.27}], "in_r²SCAN": {"bader_charge_without_and_with_the_hole_e": [2.7, 2.27], "species'_gain_of_bader_electrons_with_the_hole": 1.21, "correction_for_the_hole's_images_already_included_eV": 0.0}}, {"line": "F 1s", "atom": "F2", "which_is": "F in TaF5, bonded to Ta, and to Al of the surface", "atoms_like_it_with_itself": 2, "bond_lengths_ang": {"Ta": [2.15], "surface Al": [1.8]}, "height_over_the_clean_face's_outermost_heavy_atom_ang": 2.0, "binding_energy_eV": {"r²SCAN": 685.03, "RPBE": 684.96, "PBEsol": 685.08}, "shifts": [{"from": "free TaF5's F bonded to Ta (the mean of 5 such atoms, at 693.10 eV in r²SCAN, which lie from 692.56 to 693.46)", "eV": {"r²SCAN": -3.24, "RPBE": -3.3, "PBEsol": -3.19}, "initial-state_part_in_r²SCAN_eV": -0.66, "final-state_part_in_r²SCAN_eV": -2.58}], "in_r²SCAN": {"bader_charge_without_and_with_the_hole_e": [-0.86, -0.1], "species'_gain_of_bader_electrons_with_the_hole": 0.47, "correction_for_the_hole's_images_already_included_eV": -0.02}}, {"line": "F 1s", "atom": "F3", "which_is": "F in TaF5, bonded to Ta", "atoms_like_it_with_itself": 3, "bond_lengths_ang": {"Ta": [1.86]}, "height_over_the_clean_face's_outermost_heavy_atom_ang": 2.9, "binding_energy_eV": {"r²SCAN": 684.89, "RPBE": 684.87, "PBEsol": 684.94}, "shifts": [{"from": "free TaF5's F bonded to Ta (the mean of 5 such atoms, at 693.10 eV in r²SCAN, which lie from 692.56 to 693.46)", "eV": {"r²SCAN": -3.38, "RPBE": -3.39, "PBEsol": -3.32}, "initial-state_part_in_r²SCAN_eV": -0.66, "final-state_part_in_r²SCAN_eV": -2.72}], "in_r²SCAN": {"bader_charge_without_and_with_the_hole_e": [-0.64, 0.01], "species'_gain_of_bader_electrons_with_the_hole": 0.68, "range_of_the_like_atoms'_initial-state_shifts_from_this_one_eV": [-0.25, 0.01], "correction_for_the_hole's_images_already_included_eV": -0.05}}, {"line": "Ni 2p3/2", "atom": "Ni4", "which_is": "surface Ni bonded to 6 Al and 4 Ni, and to Ta of the species", "atoms_like_it_with_itself": 1, "bond_lengths_ang": {"Al": [2.42, 2.43, 2.49, 2.49, 2.52, 2.53], "Ni": [2.78, 2.78, 2.86, 2.9], "species Ta": [2.48]}, "height_over_the_clean_face's_outermost_heavy_atom_ang": -0.1, "binding_energy_eV": {"r²SCAN": 853.39, "RPBE": 853.32, "PBEsol": 853.3}, "shifts": [{"from": "the substrate's own line", "eV": {"r²SCAN": 0.51, "RPBE": 0.45, "PBEsol": 0.43}, "initial-state_part_in_r²SCAN_eV": 0.48, "final-state_part_in_r²SCAN_eV": 0.03}], "in_r²SCAN": {"bader_charge_without_and_with_the_hole_e": [-2.02, -1.32], "correction_for_the_hole's_images_already_included_eV": 0.0}}, {"line": "Al 2p3/2", "atom": "Al5", "which_is": "surface Al bonded to 6 Ni and 2 Al, and to F of the species", "atoms_like_it_with_itself": 2, "bond_lengths_ang": {"Ni": [2.49, 2.5, 2.52, 2.55, 2.66, 2.67], "Al": [2.88, 2.89], "species F": [1.8]}, "height_over_the_clean_face's_outermost_heavy_atom_ang": 0.2, "binding_energy_eV": {"r²SCAN": 72.96, "RPBE": 72.99, "PBEsol": 72.96}, "shifts": [{"from": "the substrate's own line", "eV": {"r²SCAN": 0.53, "RPBE": 0.51, "PBEsol": 0.5}, "initial-state_part_in_r²SCAN_eV": 0.5, "final-state_part_in_r²SCAN_eV": 0.03}], "in_r²SCAN": {"bader_charge_without_and_with_the_hole_e": [1.87, 0.53], "correction_for_the_hole's_images_already_included_eV": 0.0}}], "agreement_of_the_functionals": {"shifts_whose_sign_they_agree_on": 5, "shifts_whose_sign_they_disagree_on": 0, "their_mean_span": "0.11 eV, or 4% of the shifts' mean size"}, "clean_face's_top_atoms'_binding_energies_in_r²SCAN_eV": ["Al bonded to 6 Ni and 4 Al, 0.0 Å deep: 72.25", "Ni bonded to 6 Al and 4 Ni, 0.2 Å deep: 852.50", "Al bonded to 8 Ni and 6 Al, 2.1 Å deep: 72.27", "Ni bonded to 8 Al and 6 Ni, 2.1 Å deep: 852.83"], "structure": {"about": "In Å, with z along the outward normal. The atoms with lines are numbered, and the rest of the species and the slab's nearest atoms follow.", "cell_ang": [[11.43, 0.0, 0.0], [-5.715, 8.082, 0.0], [0.0, 0.0, 20.0]], "atoms": ["Ta1 0.00 0.00 0.00", "F2 1.09 1.82 -0.37", "F3 -1.23 -1.28 0.55", "Ni4 -0.23 0.00 -2.47", "Al5 1.22 2.05 -2.15", "F 1.09 -1.81 -0.37", "F -1.24 1.28 0.55", "F 1.32 0.00 1.30", "Al 1.22 -2.05 -2.15", "Al 1.21 0.00 -4.42", "Al -1.65 0.00 -4.44", "Ni 2.66 4.04 -2.55", "Al -1.67 -2.02 -2.35", "Al -1.67 2.03 -2.34", "Ni -0.24 4.04 -2.56", "Ni 2.68 0.00 -2.56", "Ni -0.20 2.01 -4.40", "Ni 2.63 2.02 -4.42", "Ni -0.20 -2.01 -4.40", "Ni -3.09 0.00 -2.53", "Al 4.09 2.02 -2.33", "Al 1.21 4.04 -4.43", "Ni 5.48 4.04 -2.56", "Ni -3.06 4.04 -2.55", "Al -1.63 6.06 -2.32"]}, "run_times": ["the ground state of a slab in VASP, in PBEsol and then RPBE and then r²SCAN (70 atoms): 1,365 s on 16 vCPUs (AMD EPYC).", "a core hole of a slab in VASP, in PBEsol and then RPBE and then r²SCAN, 5 runs (70 atoms): 1,211 to 1,653 s each on 16 vCPUs (AMD EPYC)."]}